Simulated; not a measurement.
{"formula": "Cu5(NH3)4(CN)6", "space_group": "P2_1/c", "property": "band gap", "method": {"name": "HSE06, without phonons or spin–orbit coupling", "program": "dft", "known_error": "In our tests on 44 magnetic insulators of 3d metals, HSE06 missed the measured gap, mostly an edge of absorption, by 0.7 eV on average, and was usually too wide."}, "notes": ["HSE06's band edges were sought on its k-mesh, at points where the ground state's bands lie at or near their edges, and where its own levels pointed to a narrower gap. So a place that symmetry doesn't fix is usually taken from those bands, and is only rough.", "Excitations within a partly filled d shell can absorb light far below this gap.", "Coordinates of k are in the reciprocal axes of the conventional cell.", "The remaining notes are on the crystal's structure and ground state.", "r²SCAN+rVV10 can choose the wrong magnetic order, or give one to a crystal that really has none."], "caution": "The crystal's structure or ground state is in some doubt; see the notes after the results.", "values": {"band_gap_eV": 3.02, "gap_type": "indirect, but nearly direct", "valence_top_at": "near k = (0.49, 0.16, 0.02)", "conduction_bottom_at": "zone-boundary point k = (0, 0.5, 0.5)", "least_direct_gap_eV": 3.05, "least_direct_gap_at": "near k = (0.43, 0.21, −0.85)", "sizes_of_the_largest_moments_within_atomic_spheres_μB": {"Cu": 0.71}}, "structure": {"cell": {"a": 7.135, "b": 8.821, "c": 12.654, "beta": 120.45}, "sites": [["Cu", "2a", 0, 0, 0], ["Cu", "4e", 0.3266, 0.1035, 0.5403], ["Cu", "4e", 0.3602, 0.0996, 0.8019], ["C", "4e", 0.0974, 0.015, 0.6825], ["C", "4e", 0.3981, 0.1968, 0.0828], ["C", "4e", 0.4598, 0.204, 0.354], ["N", "4e", 0.0631, 0.0394, 0.3948], ["N", "4e", 0.0875, 0.6566, 0.4177], ["N", "4e", 0.1243, 0.6231, 0.6562], ["N", "4e", 0.4513, 0.07, 0.1071], ["N", "4e", 0.4718, 0.582, 0.1122], ["H", "4e", 0.0051, 0.6501, 0.6748], ["H", "4e", 0.0338, 0.1763, 0.17], ["H", "4e", 0.1271, 0.7598, 0.4595], ["H", "4e", 0.2207, 0.6201, 0.415], ["H", "4e", 0.1945, 0.7227, 0.6544], ["H", "4e", 0.2399, 0.5633, 0.7295]], "relaxed_in": "r²SCAN+rVV10", "starting_structure": "a measured one from the Crystallography Open Database"}, "ground_state": {"method": "r²SCAN+rVV10", "program": "dft", "energy_above_hull_meV_per_atom": 170, "band_gap_eV": 1.19, "magnetic_order": "antiferromagnetic"}, "notes_on_the_results": {"notes": ["The remaining notes are on the crystal's structure and ground state.", "Its volume ends 9% smaller and its cell's a ends 7% shorter than in the measured structure from which it began. The calculation leaves out thermal and zero-point expansion.", "The spins lie 7.1 Å or more apart and hardly couple, so they would be paramagnetic at all but the lowest temperatures."]}, "run_times": {"this_property": ["HSE06 single point with band energies (66 atoms, 12 k-points, bands at 11 k-points, spin-polarised): 1.9 min on 32 vCPUs (AMD EPYC)."]}}